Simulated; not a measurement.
{"formula": "CdGaSbS", "space_group": "R3m", "property": "vacancy", "of": {"defect": "Ga vacancy", "charge": 0}, "method": {"name": "r²SCAN+rVV10 supercell, relaxed in a fixed cell", "program": "dft", "known_error": "In 25 pure metals the vacancy's energy was 0.3 eV from the measured one on average and up to 1.1 eV off, and five vacancies other than O's in compounds with a gap were 0.2 to 1.1 eV too low; no alloy or metallic compound was checked, and of magnetic compounds only two oxides, whose O vacancies were 0.3 and 0.9 eV too high."}, "notes": ["It is in a supercell of 64 atoms that repeats every 12.0 Å.", "In the compound the chemical potential of Ga is at most its element's, and wherever it is lower, the vacancy costs less by as much.", "This functional tends to spread holes that may really be localised, with a distortion and a deep level, and no starting structure was made to localise a single one.", "Only the neutral defect was calculated, though in a crystal with a gap a charged one may cost less.", "The values leave out spin–orbit coupling.", "The remaining notes are on the crystal's structure and ground state.", "Without spin–orbit coupling, a narrow gap in r²SCAN+rVV10 of a compound of Sb, Te, Hg or Tl can be too wide as well as too narrow.", "With spin–orbit coupling a gap in r²SCAN+rVV10 is usually too narrow, so it needn't be nearer the real one than the gap without."], "caution": "Some of these results are doubtful; see the notes after them.", "structure": {"cell": {"a": 4.239, "c": 20.65}, "sites": [["Cd", "3a", 0, 0, 0], ["Ga", "3a", 0, 0, 0.489], ["Sb", "3a", 0, 0, 0.8655], ["S", "3a", 0, 0, 0.3762]], "relaxed_in": "r²SCAN+rVV10", "starting_structure": "a calculated one, made by putting other elements into a structure from the Materials Project or the Crystallography Open Database and relaxing it with the learned potential PET-OMat"}, "values": {"formation_energy_with_its_atom_put_in_its_element_eV": 2.55, "the_same_with_no_atom_moved_eV": 3.2, "element_as": "α-Ga (space group Cmce)", "change_of_net_moment_muB": null}, "ground_state": {"method": "r²SCAN+rVV10", "program": "dft", "energy_above_hull_meV_per_atom": 14, "magnetic_order": "none"}, "notes_on_the_results": {"notes": ["The energy with no atom moved is rough, since it adds the gain by relaxing as found on the relaxation's coarser k-points.", "Relaxing moves the nearest atoms: 1 S by 0.13 Å inwards; 3 Sb by 0.38 Å inwards. The distances that shorten by 0.4 Å or more, to under 3.6 Å, are 3 Sb–Sb from 4.24 to 3.56 Å.", "It has no moment in this cell, where both spins share an odd number of electrons equally, though a lone vacancy would have at least one unpaired. The crystal's gap in r²SCAN+rVV10 is 0.52 eV, and the vacancy leaves 3.0 holes in the valence band or near it. Electrons or holes crowd the band of so small a cell, and an estimate of that, 0.05 eV, has been taken off the energy.", "The final run's finer k-points raised the vacancy's energy by 0.14 eV, which is included. A learned potential (PET-OMat) gave DFT its first guess, and found no other low minimum by pushing the atoms around this vacancy. Four further starting structures for DFT had a new bond between two of the vacancy's anions, or one anion moved into the empty site. One of the second kind gave the lowest form. Also relaxed: the same site from its first guess, at the same energy (its largest move is Sb's 0.40 Å and its shortest new contact is Sb–Sb at 3.56 Å); the same site from a starting structure with bonded anions, at the same energy (its largest move is Sb's 0.40 Å and its shortest new contact is Sb–Sb at 3.55 Å)."]}, "run_times": {"this_property": ["The learned potential PET-OMat, relaxations of a supercell with a vacancy (63 atoms, 1 defect position): 27 s on 16 vCPUs (Intel Xeon).", "r²SCAN+rVV10 relaxation in a fixed cell, 7 runs (2×2×2 k-mesh): from 55 s (63 atoms, 7 steps) to 4.9 min (63 atoms, 14 steps) on 16 vCPUs (Intel Xeon), summing to 17 min.", "r²SCAN+rVV10 single point, 16 runs (63 atoms): from 23 s to 2.7 min (both of those: 2×2×2 k-mesh, spin-polarised) on 16 vCPUs, summing to 19 min.", "r²SCAN+rVV10 single point, 2 runs (4 atoms): 6 s (128 k-points) and 10 s (512 k-points) on 4 vCPUs (Intel Xeon 6975P-C).", "Together these used 9.8 vCPU-hours.", "Its runs, timed or not, include those on the perfect crystal, but not any shared ones behind its element's energy."]}}